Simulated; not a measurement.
{"step": "SiClOC(CH3)(CHC(CH3)(O))* → acac* + SiCl*", "abbreviations": {"acac": "acetylacetonate, C5H7O2"}, "face": "NiSi(010)", "about": "Part of a network of reactions for the thermal atomic layer deposition of NiSi on itself. The slab was cut from the crystal at rev-vdW-DF2's lattice (a = 5.156, b = 3.364, c = 5.600 Å), and is 6.7 Å thick, with its lowest 40% of atoms held and Ni and Si outermost. In rev-vdW-DF2 its surface energy is 16% above that of the lowest face that was tried, (111), at chemical potentials midway between those of the film's equilibria with its two neighbouring solids. In rev-vdW-DF2's tests of this slab with Cl, CO and an adatom, a finer k-mesh than the energies' moved an energy of adsorption by up to 0.01 eV (0.9%), a wider cell (where the site was the same) by 0.05 eV (3.9%), and more held layers by 0.03 eV (2.3%), where the percentages are of those energies' mean size. Large adsorbates in the wide cell also shift the top atoms sideways, by up to 0.5 Å, which those tests don't cover. ", "method": "Plane-wave PAW DFT in our DFT code. rev-vdW-DF2 made the structures and vibrations, from starts that learned potentials proposed, and r²SCAN+rVV10, optB88-vdW and RPBE are single points on those structures. optB88-vdW is close kin to rev-vdW-DF2, so their agreement shows little, and RPBE has no dispersion, so it binds large fragments too weakly. A star marks what is adsorbed. Each fragment is alone in its cell on a clean face, where a film that grows is crowded and rough. Energies are electronic, with no zero-point energy unless they say so. The slab is Ni40Si40, with its lowest 32 atoms held, in a cell of 1.16 nm² by 22.5 Å, with a dipole correction. Its k-mesh is 2×2 shifted for structures and 3×3 shifted for energies, which are extrapolated from a Gaussian smearing of 0.2 eV. Each energy had a search for lower electronic states. rev-vdW-DF2's also tested for a magnet, and the other methods have spin only where it found one. Wavenumbers are with the slab held still, so by the reduced mass the stretch of a bond to one of its atoms is too low, by up to about half where that atom is much the lighter. Reactants and products are each at their lowest found, and apart, from runs that aren't among those timed here. Atoms count as bonded within 1.22 times the sum of their covalent radii plus 0.1 Å, and hollows of different stacking aren't told apart.", "search": "The learned potential PET-MAD began 18 scans and 40 guesses with the bonds half made, and refined the lowest, which it also tried at 24 other places. Another learned potential climbed from 32 copies of the lowest tops. DFT tried 3 of the lowest paths, and a lower one may exist. Moves between sites and conformers are taken to be faster than the step. One calculator jumped between all these structures, which is the likely cause of any warning on its trajectory's energy.", "known_errors": ["Against 15 barriers of small molecules on Ru, Rh, Ir and NiAl, derived from measurements (three are those of functionals that match molecular beams, one of them RPBE), the mean absolute error was 0.41 eV (46% of the mean size) in rev-vdW-DF2, 0.50 (55%) in r²SCAN+rVV10, 0.35 (39%) in optB88-vdW and 0.16 (18%) in RPBE. On average rev-vdW-DF2 put the 7 from the gas 0.56 eV (77%) too low, the 5 splittings on the surface 0.29 eV (31%) too low and the 3 recombinations 0.28 eV (22%) too high. In rev-vdW-DF2, 29 differences between them of over 0.2 eV (0.87 on average) were 58% off, and 86% had the right sign. So rev-vdW-DF2 missed our pass mark (0.2 eV and 25%, with differences under 50% off and 85% right in sign). RPBE met it. Trends between faces are barely tested. No measured case had a halogen, a precursor or a large ligand, or was on Mo or a silicide.", "A random 162 steps were searched again on PET-MAD alone, about three times as hard and from another seed. In rev-vdW-DF2 its top was over 0.1 eV lower (about 14% of a typical barrier) in 24, and that much higher in 11. Only 10 of the lower ones were converged saddles that lead to the products, and those were at most 0.5 eV lower.", "As a test of the program alone, VASP made r²SCAN+rVV10 single points on the same structures for 1099 steps of smaller fragments without spin. Its barriers differed from our DFT code's by a mean 0.004 eV (0.6% of their mean size), and by at most 0.03."], "outcome": "The top is a saddle that was converged on DFT's forces, with a negative curvature along its mode. DFT relaxations from its two sides gave the structures before and after it. Those could stop at 0.05 eV/Å, so either may be a shelf and no true minimum.", "top_above_the_reactants_eV": {"rev-vdW-DF2": 0.41, "r²SCAN+rVV10": 0.47, "optB88-vdW": 0.31, "RPBE": 0.23, "range": "0.24 eV, 68% of their mean size (0.16 eV without RPBE)"}, "reaction_energy_eV": {"rev-vdW-DF2": -0.24, "r²SCAN+rVV10": -0.31, "optB88-vdW": -0.24, "RPBE": -0.46, "range": "0.22 eV, 70% of their mean size (0.07 eV without RPBE)", "signs": "agree"}, "rates": {"about": "By transition-state theory, at kT/h over the highest in free energy of the top and the two sides, with no tunnelling, diffusion or count of equivalent paths. Where two fragments meet, a constant is per site, and is to be multiplied by both coverages. The adsorbate's atoms vibrate harmonically on a rigid slab, with imaginary modes and those under 50 cm⁻¹ raised to that, which understates the entropy of what is loosely bound.", "°C": [200, 300, 400], "forward": {"rev-vdW-DF2_zero_point_change_to_the_top_eV": -0.01, "rev-vdW-DF2_prefactor_over_the_top_at_300_°C_per_s": "2.3e+13", "log10_rate_constant_per_s": {"rev-vdW-DF2": [9.1, 9.9, 10.4], "r²SCAN+rVV10": [8.5, 9.4, 10.0], "optB88-vdW": [10.2, 10.8, 11.2], "RPBE": [10.9, 11.4, 11.7], "range": [2.4, 2.0, 1.7], "range_without_RPBE": [1.7, 1.4, 1.2]}}, "backward": {"rev-vdW-DF2_zero_point_change_to_the_top_eV": -0.01, "rev-vdW-DF2_prefactor_over_the_top_at_300_°C_per_s": "6.3e+12", "log10_rate_constant_per_s": {"rev-vdW-DF2": [6.0, 7.2, 8.1], "r²SCAN+rVV10": [4.6, 6.0, 7.1], "optB88-vdW": [7.0, 8.1, 8.8], "RPBE": [5.5, 6.8, 7.7], "range": [2.4, 2.1, 1.7], "range_without_RPBE": [2.4, 2.1, 1.7]}}}, "in_rev-vdW-DF2": {"apart": {"SiClOC(CH3)(CHC(CH3)(O))*": "C to 1 Ni and 1 Si; O to 1 Si (×2); C to 1 Ni; C to 1 Si; Si to 2 Ni and 2 Si", "acac*": "C to 1 Ni and 1 Si; O to 1 Si (×2); C to 1 Ni; C to 1 Si", "SiCl*": "Si to 2 Ni and 2 Si"}, "along_the_path": {"before": {"eV_against_the_top_on_the_structures_mesh": -0.02, "parting_O14–Si15_Å": 1.95, "bonded": "C to 1 Si; O to 1 Si (×2); Si to 2 Ni and 1 Si"}, "top": {"eV_against_the_top_on_the_structures_mesh": 0.0, "parting_O14–Si15_Å": 2.27, "bonded": "C to 1 Si; O to 1 Si (×2); Si to 2 Ni and 1 Si"}, "after": {"eV_against_the_top_on_the_structures_mesh": -0.16, "parting_O14–Si15_Å": 2.98, "bonded": "C to 1 Si; O to 1 Si (×2); C to 1 Ni; Si to 2 Ni and 1 Si"}}, "at_the_top": {"bonds_to_the_slab_Å": {"C5–Si(s)": [1.99], "O6–Si(s)": [1.68], "O14–Si(s)": [1.74], "Si15–Ni(s)": [2.23, 2.47], "Si15–Si(s)": [2.38]}, "own_bonds_Å": {"C1–C5": 1.53, "C5–O6": 1.46, "C5–C7": 1.5, "C7–C9": 1.35, "C9–C10": 1.49, "C9–O14": 1.4, "O14–Si15": 2.27, "Si15–Cl16": 2.09}, "bader_charge_e": -1.86, "bader_charges_e": {"C1": 0.02, "C5": -0.1, "O6": -1.3, "C7": -0.03, "C9": 0.42, "C10": 0.04, "O14": -1.38, "Si15": 1.05, "Cl16": -0.73}, "work_function_eV": {"clean": 5.01, "with_it": 4.61}, "d_band_centre_of_the_bonded_atoms_when_clean_eV": -1.77, "largest_move_of_a_slab_atom_Å": 0.27, "wavenumbers_cm-1": "47i 68 68 104 124 142 159 177 185 195 231 253 275 291 304 372 387 468 501 514 570 601 653 816 841 866 918 995 1012 1022 1053 1120 1151 1263 1345 1358 1411 1416 1422 1426 1629 2915 2922 2973 2989 3017 3034 3042", "structure_Å": "C1 0.00 0.00 2.82; H2 -0.80 -0.64 2.41; H3 -0.43 0.98 3.09; H4 0.40 -0.48 3.72; C5 1.12 0.17 1.78; O6 1.60 -1.18 1.50; C7 2.25 0.93 2.41; H8 2.83 0.33 3.12; C9 2.55 2.24 2.38; C10 3.57 2.93 3.22; H11 4.31 3.44 2.59; H12 3.08 3.70 3.84; H13 4.09 2.21 3.87; O14 1.89 3.11 1.50; Si15 -0.17 4.07 1.39; Cl16 -0.40 4.17 3.46; Si(s) 0.31 0.91 0.13; Si(s) 2.44 -1.49 0.07; Si(s) 2.59 3.48 -0.05; Si(s) 0.32 6.02 0.11; Ni(s) -1.88 5.09 -0.08; Ni(s) -1.16 2.64 0.00"}}, "run_times": ["a search for a fragment's poses with the learned potential PET-MAD (96 atoms): 652 s on 16 vCPUs (Intel Xeon).", "a search for a step's saddles with the learned potential PET-MAD (96 atoms): 1,725 s on 16 vCPUs (Intel Xeon).", "rev-vdW-DF2 search for a saddle and its ends in our DFT code, with the learned potential PET-MAD choosing the steps, 2 runs (96 atoms): 835 to 1,132 s each on 16 vCPUs (AMD EPYC, Intel Xeon).", "rev-vdW-DF2 relaxation of a slab in our DFT code (80 atoms): 40 s on 16 vCPUs (Intel Xeon).", "rev-vdW-DF2 single point on a slab in our DFT code, with a search for lower electronic states, 3 runs (80 to 96 atoms): 25 to 289 s each on 16 vCPUs (AMD EPYC, Intel Xeon).", "r²SCAN+rVV10 single point on a slab in our DFT code, with a search for lower electronic states, 2 runs (80 to 96 atoms): 243 to 312 s each on 16 vCPUs (AMD EPYC, Intel Xeon).", "optB88-vdW single point on a slab in our DFT code, with a search for lower electronic states, 2 runs (80 to 96 atoms): 48 to 60 s each on 16 vCPUs (AMD EPYC, Intel Xeon).", "RPBE single point on a slab in our DFT code, with a search for lower electronic states, 2 runs (80 to 96 atoms): 28 to 43 s each on 16 vCPUs (AMD EPYC).", "searches for saddles and their ends with a learned potential, and not DFT (96 atoms): 37 s on one shared H100.", "rev-vdW-DF2 force constants of an adsorbate by finite differences in our DFT code, 3 runs (96 atoms): 706 to 1,495 s each on 16 vCPUs (Intel Xeon)."]}